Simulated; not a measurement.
{"formula": "HfSeS", "space_group": "P3m1", "property": "electric field gradients and quadrupole couplings", "method": {"name": "r²SCAN+rVV10", "program": "dft", "known_error": "In our tests on 74 crystals, 83 quadrupole couplings of various elements lay typically 10% from the measured ones, and within 25% four times in five, though small ones can be far off."}, "notes": ["The gradients are for atoms at rest. Vzz is the tensor's principal value of largest size. A coupling is the size of eQVzz/h, for the isotope's tabulated quadrupole moment Q (Stone, IAEA, INDC(NDS)-0833, 2021).", "Spin–orbit coupling is left out, which can move the gradients at and beside Hf. In our tests it moved some heavy elements' by next to nothing, and Bi's in Bi₂Se₃ by over half.", "The remaining notes are on the crystal's structure and ground state.", "With spin–orbit coupling a gap in r²SCAN+rVV10 is usually too narrow, so it needn't be nearer the real one than the gap without."], "caution": "The crystal's structure or ground state is in some doubt; see the notes after the results.", "structure": {"cell": {"a": 3.69, "c": 6.051}, "sites": [["Hf", "1a", 0, 0, 0], ["Se", "1b", "1/3", "2/3", 0.2655], ["S", "1c", "2/3", "1/3", 0.7708]], "relaxed_in": "r²SCAN+rVV10", "starting_structure": "a calculated one from the Materials Project"}, "values": {"sites": {"Hf": {"Vzz_1e21_V_per_m2": -2.75, "asymmetry": 0.0, "isotope": "177Hf", "quadrupole_coupling_size_MHz": 224, "highest_NQR_line_MHz": 48.0}, "Se": {"Vzz_1e21_V_per_m2": -1.02, "asymmetry": 0.0}, "S": {"Vzz_1e21_V_per_m2": -0.24, "asymmetry": 0.0, "Vzz_axis": "along c", "isotope": "33S", "quadrupole_coupling_size_MHz": 0.406, "highest_NQR_line_MHz": 0.203}}}, "ground_state": {"method": "r²SCAN+rVV10", "program": "dft", "energy_above_hull_meV_per_atom": 2, "magnetic_order": "none"}, "notes_on_the_results": {"notes": ["By Löwdin's projections, S's p orbital along the axis of Vzz holds 1.55 electrons, and the two across it 1.54 each on average. These counts move charge from anions to cations, so they compare only between sites with like neighbours, and to about 0.03 electron. In our tests an imbalance of under 0.2 electron followed the gradient poorly.", "The remaining notes are on the crystal's structure and ground state.", "At its size, the gap in r²SCAN+rVV10 is typically 20 to 40% too narrow, by our tests, and can be under half the real one."]}, "run_times": {"this_property": ["r²SCAN+rVV10 single point with electric field gradients (3 atoms, 600 k-points): 9 s on 4 vCPUs (AMD EPYC).", "r²SCAN+rVV10 single point (3 atoms, 600 k-points): 9 s on 4 vCPUs (AMD EPYC).", "Together these used 72 vCPU-seconds."]}}